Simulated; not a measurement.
{"formula": "Cs3SbO3", "space_group": "P2_13", "property": "Mössbauer parameters", "of": {"nucleus": "121Sb"}, "method": {"name": "r²SCAN+rVV10", "program": "dft", "known_error": "In our tests its isomer shifts missed 16 measured ones by 0.5 mm/s on average, and its quadrupole couplings missed 83 measured ones of various elements, three of them Sb's, by 10% in the median."}, "notes": ["The parameters are for atoms at rest. Velocities are for the γ ray of 37.13 keV. The coupling is eQVzz, for the ground level's tabulated quadrupole moment Q of −543 mb (Stone, IAEA, INDC(NDS)-0833, 2021).", "The isomer shift is against InSb, from the density at the nucleus by a straight line that is fitted to the measured shifts of 16 sites. In our tests that line put InSb itself at +0.47 mm/s, and not at zero. How well it ranks similar crystals hasn't been tested.", "Spin–orbit coupling is left out, which can move the gradients at and beside Sb. In our tests it moved some heavy elements' by next to nothing, and Bi's in Bi₂Se₃ by over half.", "The remaining notes are on the crystal's structure and ground state.", "The gap in r²SCAN+rVV10 is typically 20 to 30% too narrow, by our tests."], "caution": "The crystal's structure or ground state is in some doubt; see the notes after the results.", "structure": {"cell": {"a": 9.078}, "sites": [["Cs", "4a", 0.02, 0.02, 0.02], ["Cs", "4a", 0.2736, 0.2736, 0.2736], ["Cs", "4a", 0.7779, 0.7779, 0.7779], ["Sb", "4a", 0.5046, 0.5046, 0.5046], ["O", "12b", 0.0057, 0.2062, 0.4595]], "relaxed_in": "r²SCAN+rVV10", "starting_structure": "a measured one from the Crystallography Open Database"}, "values": {"sites": {"Sb": {"isomer_shift_mm_per_s": 1.25, "quadrupole_coupling_mm_per_s": 11.63, "Vzz_1e21_V_per_m2": -26.5, "asymmetry": 0, "Vzz_axis": "along ⟨111⟩"}}}, "ground_state": {"method": "r²SCAN+rVV10", "program": "dft", "energy_above_hull_meV_per_atom": 0, "magnetic_order": "none"}, "notes_on_the_results": {"notes": ["By Löwdin's projections, Sb's valence shell holds 1.41 s and 2.19 p electrons, of which the p orbital along the axis of Vzz holds 0.98 electrons, and the two across it 0.60 each on average. These counts move charge from anions to cations, so they compare only between sites with like neighbours, and to about 0.03 electron. In our tests such counts followed large changes of a gradient, but not always those of about 10%. In a few test crystals an s electron was worth about −19 mm/s of shift, and a p electron +1.", "The remaining notes are on the crystal's structure and ground state.", "Learned potentials relaxed some other structures of this formula and put them higher, and DFT didn't calculate them, so one may still be lower."]}, "run_times": {"this_property": ["r²SCAN+rVV10 single point with electric field gradients (28 atoms, 54 k-points): 20 s on 16 vCPUs (AMD EPYC).", "r²SCAN+rVV10 single point (28 atoms, 54 k-points): 25 s on 16 vCPUs (AMD EPYC).", "Together these used 12 vCPU-minutes."]}}